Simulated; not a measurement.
{"material": "amorphous SiO₂/largely crystalline HfO₂ with an oxide layer of 50% Po and 50% Y, at 3.6×10¹⁴ cations/cm²", "family": "thinner and thicker dipole layers between amorphous silica and largely crystalline hafnia", "design": {"dopant": "Y", "codopant": "Po", "share": 50, "cations": 4}, "added_cations_1e14_per_cm2": {"Po": 1.81, "Y": 1.81}, "method": "Learned potentials made this structure. NEP89 quenched the two films, and PET-MAD relaxed them, and then, with every mass set to 25 u, melted the middle of the stack at 5000 K, held it at 3200 K for 4.5 ps, cooled it to 1400 K in 9 ps and then to 100 K, and relaxed it. r²SCAN at 500 eV (PAW, Γ point, dipole correction) then relaxed it for up to 12 steps, towards 0.12 eV/Å. Atoms tagged 0 stayed where the potentials put them, and those tagged 2 moved as one body. The undoped stacks' and crystalline oxides' values were calculated beforehand in the DFT code, with the same PAW files. A threshold shift is the vacuum step of a blank, which is the same stack with a layer of HfO₂, less this stack's. The blank's layer has as many cations as this one. What HSE06 adds to the blank is taken from a blank with eight. No cell was tested for whether bonds still join the silica to the hafnia.", "check_against_measurements": "At this dose the method failed its check. With La, Al and Y, mean shifts from the blank were 0.165 V off, where predicting no shift gives 0.166, though the three came out in the measured order. From the stack with no layer, which wasn't the check's zero, they were 0.05 V off. The measured values were interpolated or scaled from other doses, and the other elements and quantities are unchecked at this one. No measured shift was compared for Po. Measured with Y alone, in other stacks: −0.14 V for 0.1 nm of its oxide, and −0.22 V for 0.7 nm (Zheng et al., IEEE Transactions on Electron Devices, 2022).", "limits": "There is no silicon channel, gate metal or fixed charge, and the layer was put at the interface by hand. The potentials have no explicit long-range electrostatics. PET-MAD's energies favour large dipoles more than r²SCAN's do, so it probably exaggerates differences between layers. The slab's free faces can set its gap. The melt's height is fixed by an assumed volume for each oxide, which the added thickness mostly repeats.", "note": "This is one small glass. Its step scatters from glass to glass by 0.6 to 1.2 V, depending on the layer, so only the mean of many is a prediction. A state's shares are as the DFT code divides it among the atoms, and another division would give other shares.", "zero_of_the_shifts": "The blank only adds HfO₂ to HfO₂, which should shift nothing, yet its vacuum step lies 0.21 ± 0.05 V from that of the stack with no layer, for an unknown cause. So the zero of these shifts is unsure by about that much, and those from the blank were mostly more negative than the measured ones.", "threshold_shift_of_all_cells_V": {"mean": -0.517, "standard_error": 0.073, "cells": 127, "mean_from_the_stack_with_no_layer": -0.297}, "r2SCAN": {"vacuum_step_hafnia_less_silica_eV": -0.109, "slab_gap_eV": 2.147, "highest_filled_state_shares": {"O": 0.93, "Si": 0.0, "Hf": 0.06, "Po": 0.0, "Y": 0.0}, "lowest_empty_state_shares": {"O": 0.46, "Si": 0.03, "Hf": 0.0, "Po": 0.5, "Y": 0.01}, "threshold_shift_V": -0.813, "largest_force_left_eV_per_angstrom": 0.061, "dopants": {"Po": {"effective_coordination_number": 3.81, "oxygen_bond_angstrom": 2.088, "share_of_its_oxygens_on_Si": 0.62, "share_of_its_oxygens_on_Hf": 0.38}, "Y": {"effective_coordination_number": 5.57, "oxygen_bond_angstrom": 2.298, "share_of_its_oxygens_on_Si": 0.25, "share_of_its_oxygens_on_Hf": 0.92}}, "Si_O_Si_bridges": 42, "oxygens_on_one_Si": 12, "O_O_bonds": 0}, "structure_from_the_learned_potentials": {"cell_angstrom": [10.5, 10.5, 28.0], "elements": "O O Si Si Si O O O Si O O Si O O Si O Si O Si Si O O O O O Si O Si O O O O Si O Si Si O O Si O O O O Si O O O O O O Si O O Si O O O O O O Si O Si O Si Si O O O Si Si O O O O O O O Hf O O Hf O Hf O Hf Hf O Hf O Hf Hf O O Hf O O O Hf O O O O O O Hf O O Hf O O Hf O O Hf O Hf O Hf O Hf Hf Hf O Hf O Hf O O O Hf O O O O O O O O O Hf O O Hf Po O O O O O Y Y O O Po", "tags": "11100011100110011011101000011110000000100010011110101111001111101011100022111121112122111221121122212221122111211111211112212211121212112211111211111111111", "positions_angstrom": [[4.168, 9.07, 10.237], [8.788, 10.1, 10.958], [1.394, 6.33, 11.28], [5.177, 0.056, 6.849], [10.236, 8.836, 7.235], [8.065, 0.122, 8.548], [2.189, 5.226, 12.202], [0.143, 1.884, 15.387], [7.571, 0.286, 11.789], [1.141, 4.42, 7.628], [4.697, 5.555, 5.668], [0.904, 1.726, 14.006], [9.258, 4.154, 12.062], [2.021, 5.082, 5.264], [1.091, 3.98, 6.062], [3.434, 9.582, 12.662], [2.879, 9.141, 11.181], [6.965, 6.523, 6.812], [9.402, 10.44, 9.506], [4.877, 4.704, 9.489], [1.195, 6.079, 9.678], [5.476, 10.496, 8.412], [5.544, 5.998, 10.21], [4.266, 1.364, 6.45], [8.49, 2.088, 6.819], [3.159, 6.142, 5.794], [2.283, 10.496, 5.478], [5.583, 9.668, 9.762], [10.291, 1.778, 12.806], [10.496, 1.166, 9.552], [3.282, 4.773, 9.304], [9.384, 10.019, 6.439], [2.674, 8.983, 5.992], [4.204, 9.258, 6.569], [2.622, 1.268, 6.462], [8.585, 3.684, 6.475], [8.774, 4.814, 7.656], [2.877, 6.382, 7.381], [1.644, 1.054, 9.595], [6.706, 0.15, 6.242], [2.934, 7.616, 5.11], [1.292, 8.655, 6.824], [7.42, 1.146, 18.953], [8.154, 0.487, 6.97], [1.854, 2.555, 5.884], [6.496, 8.405, 9.464], [2.188, 7.72, 11.402], [5.287, 1.293, 13.624], [5.232, 3.39, 10.412], [9.471, 7.399, 7.042], [9.581, 5.489, 12.921], [7.084, 4.106, 5.884], [7.148, 7.278, 11.746], [8.927, 2.683, 12.726], [4.235, 3.839, 13.125], [2.754, 5.332, 14.882], [10.009, 3.853, 5.629], [5.543, 4.683, 8.032], [2.117, 10.13, 17.471], [8.09, 6.556, 9.278], [6.835, 7.013, 10.198], [8.36, 6.156, 13.742], [2.783, 9.624, 14.166], [2.164, 1.002, 8.022], [2.695, 4.408, 13.543], [2.068, 5.464, 8.444], [1.917, 2.982, 13.677], [1.884, 10.177, 10.465], [6.148, 0.146, 10.946], [8.352, 6.4, 7.674], [6.032, 5.204, 6.558], [10.206, 9.215, 8.815], [9.353, 3.379, 21.245], [1.847, 10.239, 20.626], [10.061, 1.82, 19.266], [7.852, 1.896, 11.808], [0.914, 3.846, 16.956], [5.991, 1.181, 16.209], [3.29, 8.64, 21.075], [9.577, 10.466, 17.458], [7.677, 4.487, 19.266], [8.758, 8.536, 17.296], [9.931, 8.723, 22.89], [5.909, 3.702, 20.054], [1.878, 1.644, 22.551], [3.058, 1.603, 20.888], [6.083, 10.094, 14.705], [5.006, 5.802, 20.068], [9.803, 3.719, 15.695], [4.107, 3.421, 21.041], [8.664, 1.46, 21.041], [0.591, 0.043, 18.839], [10.442, 8.407, 18.612], [6.788, 4.795, 21.786], [5.982, 0.061, 19.969], [5.931, 8.06, 14.412], [9.744, 7.073, 21.004], [7.19, 7.786, 22.816], [5.915, 6.659, 21.865], [9.96, 7.869, 15.85], [9.858, 10.214, 20.75], [1.482, 3.595, 20.752], [1.958, 8.691, 22.705], [6.781, 2.224, 21.054], [2.033, 8.242, 14.544], [0.604, 6.966, 22.465], [1.701, 6.855, 20.766], [2.123, 1.772, 18.964], [7.401, 4.96, 17.28], [2.55, 4.991, 18.866], [1.87, 5.07, 22.774], [3.677, 4.958, 17.138], [6.331, 5.068, 15.424], [8.329, 3.038, 14.184], [7.893, 1.052, 17.134], [4.576, 6.837, 17.318], [8.697, 5.283, 21.006], [3.946, 9.786, 15.341], [0.726, 3.426, 18.855], [7.438, 10.185, 13.258], [1.003, 6.761, 18.889], [3.001, 5.216, 21.066], [0.49, 3.428, 22.446], [7.526, 9.708, 16.126], [8.36, 8.582, 21.411], [9.873, 1.462, 22.733], [3.366, 8.537, 17.246], [10.307, 5.21, 19.337], [7.382, 6.973, 17.543], [7.357, 10.376, 21.409], [0.924, 6.781, 15.278], [9.894, 5.253, 22.786], [7.409, 9.046, 19.05], [5.374, 8.431, 20.628], [7.392, 6.921, 20.399], [2.84, 8.094, 19.149], [3.919, 6.806, 22.126], [4.285, 0.063, 21.313], [5.43, 4.265, 17.96], [0.07, 5.127, 14.214], [5.94, 7.522, 18.862], [4.92, 9.449, 18.156], [4.776, 1.641, 19.28], [0.665, 10.312, 22.339], [4.25, 2.154, 11.735], [8.159, 3.007, 16.754], [10.435, 6.505, 11.992], [2.456, 2.19, 10.422], [1.914, 6.832, 17.014], [9.235, 5.362, 16.627], [3.794, 1.263, 17.397], [5.718, 2.978, 14.968], [1.797, 0.388, 14.066], [3.856, 3.129, 16.239], [6.352, 6.353, 13.521]]}, "structure_after_r2SCAN": {"cell_angstrom": [10.5, 10.5, 28.0], "elements": "O O Si Si Si O O O Si O O Si O O Si O Si O Si Si O O O O O Si O Si O O O O Si O Si Si O O Si O O O O Si O O O O O O Si O O Si O O O O O O Si O Si O Si Si O O O Si Si O O O O O O O Hf O O Hf O Hf O Hf Hf O Hf O Hf Hf O O Hf O O O Hf O O O O O O Hf O O Hf O O Hf O O Hf O Hf O Hf O Hf Hf Hf O Hf O Hf O O O Hf O O O O O O O O O Hf O O Hf Po O O O O O Y Y O O Po", "tags": "11100011100110011011101000011110000000100010011110101111001111101011100022111121112122111221121122212221122111211111211112212211121212112211111211111111111", "positions_angstrom": [[4.074, 9.035, 10.159], [8.807, 10.152, 10.95], [1.209, 6.49, 11.139], [5.177, 0.056, 6.849], [10.236, 8.836, 7.235], [8.065, 0.122, 8.548], [1.922, 5.337, 12.03], [-0.262, 2.056, 15.076], [7.524, 0.375, 11.649], [1.141, 4.42, 7.628], [4.697, 5.555, 5.668], [0.6, 1.923, 13.747], [8.994, 4.396, 11.687], [2.021, 5.082, 5.264], [1.091, 3.98, 6.062], [3.312, 9.765, 12.525], [2.784, 9.227, 11.076], [6.965, 6.523, 6.812], [9.398, 10.453, 9.484], [4.878, 4.691, 9.487], [1.134, 6.192, 9.547], [5.476, 10.496, 8.412], [5.596, 5.922, 10.264], [4.266, 1.364, 6.45], [8.49, 2.088, 6.819], [3.159, 6.142, 5.794], [2.283, 10.496, 5.478], [5.519, 9.576, 9.692], [10.081, 2.076, 12.484], [10.415, 1.23, 9.434], [3.276, 4.821, 9.34], [9.384, 10.019, 6.439], [2.674, 8.983, 5.992], [4.204, 9.258, 6.569], [2.622, 1.268, 6.462], [8.585, 3.684, 6.475], [8.774, 4.814, 7.656], [2.877, 6.382, 7.381], [1.55, 1.162, 9.536], [6.706, 0.15, 6.242], [2.934, 7.616, 5.11], [1.292, 8.655, 6.824], [7.213, 1.456, 18.607], [8.154, 0.487, 6.97], [1.854, 2.555, 5.884], [6.298, 8.285, 9.178], [2.046, 7.842, 11.349], [5.174, 1.559, 13.339], [5.193, 3.343, 10.359], [9.471, 7.399, 7.042], [9.319, 5.694, 12.61], [7.084, 4.106, 5.884], [6.977, 7.608, 11.581], [8.681, 2.915, 12.349], [3.981, 3.991, 12.891], [2.55, 5.553, 14.643], [10.009, 3.853, 5.629], [5.543, 4.683, 8.032], [1.854, 10.418, 17.111], [8.092, 6.586, 9.273], [6.78, 7.057, 10.098], [8.097, 6.31, 13.462], [2.549, 9.892, 13.967], [2.164, 1.002, 8.022], [2.461, 4.555, 13.367], [2.068, 5.464, 8.444], [1.68, 3.147, 13.556], [1.819, 10.286, 10.378], [6.123, -0.017, 10.889], [8.352, 6.4, 7.674], [6.032, 5.204, 6.558], [10.206, 9.215, 8.815], [9.121, 3.689, 20.872], [1.616, 10.55, 20.253], [9.826, 2.144, 18.846], [7.703, 1.996, 11.442], [0.643, 4.07, 16.548], [5.789, 1.432, 15.928], [3.058, 8.95, 20.702], [9.358, 10.731, 17.119], [7.462, 4.77, 18.907], [8.522, 8.819, 17.01], [9.7, 9.034, 22.516], [5.677, 3.986, 19.698], [1.646, 1.955, 22.178], [2.827, 1.914, 20.515], [5.9, 10.335, 14.475], [4.764, 6.129, 19.677], [9.528, 3.976, 15.34], [3.875, 3.732, 20.668], [8.433, 1.771, 20.667], [0.365, 0.357, 18.482], [10.196, 8.702, 18.287], [6.557, 5.106, 21.412], [5.75, 0.361, 19.614], [5.711, 8.33, 14.175], [9.512, 7.384, 20.631], [6.959, 8.097, 22.443], [5.683, 6.97, 21.491], [9.687, 8.145, 15.498], [9.626, 10.525, 20.376], [1.251, 3.906, 20.378], [1.727, 9.002, 22.332], [6.553, 2.535, 20.7], [1.877, 8.503, 14.444], [0.373, 7.276, 22.092], [1.47, 7.166, 20.393], [1.905, 2.073, 18.592], [7.184, 5.272, 16.976], [2.314, 5.26, 18.477], [1.639, 5.381, 22.401], [3.465, 5.236, 16.769], [6.05, 5.4, 15.091], [8.033, 3.302, 13.777], [7.714, 1.35, 16.807], [4.302, 7.128, 16.932], [8.466, 5.594, 20.633], [3.712, 10.181, 15.096], [0.525, 3.722, 18.476], [7.394, 10.499, 13.188], [0.736, 7.054, 18.557], [2.77, 5.526, 20.692], [0.258, 3.738, 22.072], [7.304, 9.984, 15.87], [8.129, 8.893, 21.038], [9.642, 1.773, 22.36], [3.071, 8.805, 16.864], [10.068, 5.493, 18.955], [7.125, 7.269, 17.186], [7.126, 10.687, 21.036], [0.618, 7.026, 14.995], [9.662, 5.564, 22.413], [7.166, 9.352, 18.684], [5.143, 8.742, 20.254], [7.155, 7.235, 20.02], [2.606, 8.391, 18.778], [3.688, 7.117, 21.753], [4.054, 0.374, 20.94], [5.236, 4.574, 17.588], [-0.176, 5.319, 13.885], [5.658, 7.83, 18.488], [4.653, 9.728, 17.77], [4.566, 1.956, 18.919], [0.434, 10.623, 21.966], [4.047, 2.267, 11.646], [7.803, 3.32, 16.322], [10.217, 6.738, 11.747], [2.264, 2.348, 10.351], [1.61, 7.09, 16.694], [9.024, 5.637, 16.272], [3.594, 1.507, 17.042], [5.623, 3.249, 14.742], [1.484, 0.572, 13.729], [3.689, 3.385, 15.905], [6.097, 6.623, 13.286]]}, "run_times": ["melt and quench of 2 cells with the learned potential PET-MAD, 64 runs (155 atoms): 2,011 to 4,575 s each on 4 vCPUs (AMD EPYC, Intel Xeon).", "r²SCAN relaxation, 128 runs (155 atoms): 317 to 1,698 s each on 16 vCPUs (AMD EPYC, Intel Xeon).", "HSE06 single point, 4 runs (155 atoms): 602 to 861 s each on 16 vCPUs (AMD EPYC)."]}